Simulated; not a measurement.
{"formula": "TbPO4", "space_group": "I4_1/amd", "property": "relaxed structure and ground state", "method": {"name": "PBE+D3", "program": "our DFT code", "in_general": "The crystal is relaxed with density functional theory in our DFT code, a plane-wave PAW code, using PBE+D3, with spin. That is PBE, a GGA functional, with the D3(BJ) correction for dispersion forces. DFT starts from a learned potential's guess (PET-MAD or PET-OMat) where that lies near the starting structure, and from the starting structure too where the guess goes far. A few collinear magnetic orders are tried wherever a moment survives, and the relaxation keeps the starting symmetry unless such an order lowers it. All this is at 0 K, for perfectly ordered crystals, without zero-point energy, spin–orbit coupling or a Hubbard U.", "caveats": ["Holding 4f in the core can leave false steps in formation energy against La and Lu, which keep it in the valence. We haven't measured them in PBE+D3. A frozen 4f shell overstates the lanthanides' contraction. In our r²SCAN tests against measured cells, insulators' volumes were typically 2% too large with Pr or Nd and 1 to 2% too small with Dy to Tm, against 0.5% too large with Y, La or Lu.", "Our PAW files hold the 4f electrons of Tb in the core, as those of a trivalent ion, so its 4f moments and levels are left out unless a method treats that shell by name."]}, "notes": ["Tb is calculated as trivalent, with its 4f electrons held in the core, so their moment and levels are left out. Its PAW file is pslibrary's, regenerated by Quantum ESPRESSO 7.5's atomic code with an added f projector that was set by agreement with VASP.", "Holding 4f in the core can leave false steps in formation energy against La and Lu, which keep it in the valence. We haven't measured them in PBE+D3. A frozen 4f shell overstates the lanthanides' contraction. In our r²SCAN tests against measured cells, insulators' volumes were typically 2% too large with Pr or Nd and 1 to 2% too small with Dy to Tm, against 0.5% too large with Y, La or Lu."], "structure": {"origin_choice": 2, "cell": {"a": 6.943, "c": 6.066}, "sites": [["Tb", "4a", 0, 0.75, 0.125], ["P", "4b", 0, 0.25, 0.375], ["O", "16h", 0, 0.0751, 0.2155]], "relaxed_in": "PBE+D3", "starting_structure": "a measured one from the Crystallography Open Database", "before_relaxation": {"space_group": "I4_1/amd", "origin_choice": 2, "cell": {"a": 6.931, "c": 6.061}, "sites": [["Tb", "4a", 0, 0.75, 0.125], ["P", "4b", 0, 0.25, 0.375], ["O", "16h", 0, 0.0764, 0.2175]]}}, "values": {"volume_Å3_per_atom": 12.18, "density_g_per_cm3": 5.77, "formation_energy_eV_per_atom": -3.088, "band_gap_eV": 6.01, "least_direct_gap_eV": 6.01, "magnetic_order_without_4f_moments": "none"}, "measured": ["Measured at an unlisted temperature: a = 6.931 Å and c = 6.061 Å (Ni et al., American Mineralogist 80, 21, 1995; COD 9001655). The relaxed volume is 0.4% larger. In the measured cell, the relaxed fractional coordinates put every atom within 0.02 Å of its measured place."], "notes_on_the_results": {"notes": ["Relaxed TbPO₄: space group I4_1/amd, 12 atoms in the primitive cell, 12.18 Å³ per atom, 5.77 g/cm³", "Neighbours: Tb has 8 O (4 at 2.32 and 4 at 2.40 Å) [distorted TbO₈ triangular dodecahedron]. P has 4 O at 1.55 Å. O has 1 P at 1.55 Å and 2 Tb at 2.32 and 2.40 Å. The shortest Tb–Tb distance is 3.79 Å.", "Formation energy: −3.088 eV per atom, from hcp Tb (space group P6_3/mmc), black P (space group Cmce; measured enthalpies start from red P or else from white P, which lies higher) and O₂ molecules.", "Magnetism: no moments survive from a start with parallel spins. Tb's 4f moment is left out, since its 4f electrons are held in the core.", "Band gap (PBE+D3): 6.01 eV, direct, at Γ."]}, "run_times": {"this_calculation": ["Our DFT code, PBE+D3 single point, 2 runs (12 atoms): 7 s (256 k-points) and 19 s (4×4×4 k-mesh, spin-polarised) on 4 vCPUs (Intel Xeon).", "Our DFT code, PBE+D3 relaxation (12 atoms, 4×4×4 k-mesh, 6 steps): 11 s on 4 vCPUs (Intel Xeon).", "Our DFT code, PBE+D3 single point with band energies, 3 runs (12 atoms, 4×4×4 k-mesh): from 3 s (bands at 8 k-points) to 15 s (bands at 60 k-points) on 4 vCPUs (Intel Xeon), summing to 22 s.", "s-dftd3, D3 dispersion energies at several volumes (12 atoms): 2 s on 4 vCPUs (AMD EPYC).", "Together these used 4.1 vCPU-minutes."]}}